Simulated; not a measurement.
{"formula": "FeNiRh4Al2", "space_group": "P4/mmm", "property": "magnetic ground state among collinear orders", "method": {"name": "r²SCAN", "program": "dft", "known_error": "On metals of V to Ni other than oxides and halides in our tests, it told rightly whether a magnet has a net moment or is an antiferromagnet in 82 of 96, made strong magnets' net moments 14% too large on average, and gave moments to 13 of 22 that have no magnetic order. Its competing phases and elements may have used any of our builds. Put on one zero, their energies agreed within 0.13 meV per atom in nine of ten, but about one magnetic run in fifty ended in another state."}, "notes": ["The moments are spins alone, and a site's is that within a sphere whose radius is about 0.4 of its atom's shortest bond.", "Moments that are too large can reverse the polarisation's sign, as they do in iron.", "In our tests r²SCAN made most magnetic metals' net moments too large, a few by over half. A weak moment can be several times too large, and even a large one may not be real."], "caution": "Some of these results are doubtful; see the notes after them.", "structure": {"cell": {"a": 4.2, "c": 5.947}, "sites": [["Fe", "1a", 0, 0, 0], ["Ni", "1d", 0.5, 0.5, 0.5], ["Rh", "4i", 0, 0.5, 0.249], ["Al", "1b", 0, 0, 0.5], ["Al", "1c", 0.5, 0.5, 0]], "relaxed_in": "r²SCAN", "starting_structure": "a calculated one from the Open Quantum Materials Database"}, "values": {"magnetic_order": "ferromagnetic", "kind_of_order_is_decided_in_this_method": true, "net_moment_μB_per_formula_unit": 6.46, "magnetisation_T": 0.72, "site_moments_μB": {"Fe": 3.44, "Ni": 1.15, "Rh": 0.54}, "spin_polarisation_at_fermi_level_percent": -35, "list_of_orders": [{"order": "parallel spins", "energy_meV_per_magnetic_atom": 0}, {"order": "spins opposed in none of the Fe–Fe pairs at 4.20 Å and 1/6 at 5.94 Å", "energy_meV_per_magnetic_atom": 46}, {"order": "spins opposed in none of the Fe–Fe pairs at 4.20 Å and 1/3 at 5.94 Å", "energy_meV_per_magnetic_atom": 82}, {"order": "spins opposed in all of the Fe–Fe pairs at 4.20 Å and none at 5.94 Å", "energy_meV_per_magnetic_atom": 116}]}, "ground_state": {"method": "r²SCAN", "program": "dft", "energy_above_hull_meV_per_atom": 0}, "notes_on_the_results": {"notes": ["By their coarse meshes of k-points, the list's energies can be several meV off.", "The polarisation is averaged over about 0.1 eV, and is negative since it favours the minority spin.", "This is the lowest state found from nine collinear starts. The list's distances and energies, per Fe or Ni atom, are from rougher runs with fewer k-points, on the structure relaxed from parallel spins. With the two compared states relaxed and with the full k-points, the best other state of short period (spins opposed in none of the pairs at 4.20 Å and 1/3 at 5.94 Å) lies 85 meV per Fe or Ni atom higher. An order that turns over less often, as with two layers up and two down, or unevenly, as with one spin in four, lies closer to parallel spins, at +51 meV per Fe or Ni atom with the full k-points, but isn't counted as the best other state. The list leaves out further states, from +122 up.", "In its magnetic order, a distortion strains the crystal by up to 0.2%, which is averaged out in the structure that is given.", "The search for the ground state has two passes, and its times and messages cover both. That descent is used where it ends clearly lower. The competing phases had no such descent, so a magnetic one may have a lower state too, which would raise the crystal against it. Other runs, those with parallel spins too, may have ended in higher fillings of the orbitals with no warning, so the differences between the magnetic orders can be off either way.", "The filling of the orbitals can lower the symmetry, and so split sites and k-points that would be equivalent. The space group, polarity and names of k-points here are those of the structure with any slight distortion averaged out. To within 0.01 Å, the relaxed atoms themselves have the space group Pmmm."]}}